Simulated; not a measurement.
{"formula": "Ba2ScPd7P3", "space_group": "I-4m2", "property": "electric field gradients and quadrupole couplings", "method": {"name": "r²SCAN", "program": "dft", "known_error": "In our tests on 74 crystals, 83 quadrupole couplings of various elements lay typically 10% from the measured ones, and within 25% four times in five, though small ones can be far off."}, "notes": ["The gradients are for atoms at rest. Vzz is the tensor's principal value of largest size. A coupling is the size of eQVzz/h, for the isotope's tabulated quadrupole moment Q (Stone, IAEA, INDC(NDS)-0833, 2021). A site's number counts its element's sites in the structure's order."], "caution": "Some of these results are doubtful; see the notes after them.", "values": {"sites": {"Ba": {"Vzz_1e21_V_per_m2": 8.35, "asymmetry": 0.0, "isotope": "137Ba", "quadrupole_coupling_size_MHz": 47.6, "highest_NQR_line_MHz": 23.8}, "Sc": {"Vzz_1e21_V_per_m2": 0.74, "asymmetry": 0.0, "Vzz_axis": "along c", "isotope": "45Sc", "quadrupole_coupling_size_MHz": 3.91, "highest_NQR_line_MHz": 0.838}, "Pd1": {"Vzz_1e21_V_per_m2": null}, "Pd2": {"Vzz_1e21_V_per_m2": null}, "Pd3": {"Vzz_1e21_V_per_m2": null}, "Pd4": {"Vzz_1e21_V_per_m2": null}, "P1": {"Vzz_1e21_V_per_m2": -1.55, "asymmetry": 0.0}, "P2": {"Vzz_1e21_V_per_m2": 2.67, "asymmetry": 0.38}}}, "structure": {"cell": {"a": 4.253, "c": 27.226}, "sites": [["Ba", "4e", 0, 0, 0.1636], ["Sc", "2a", 0, 0, 0], ["Pd", "2b", 0, 0, 0.5], ["Pd", "4e", 0, 0, 0.2924], ["Pd", "4f", 0, 0.5, 0.0667], ["Pd", "4f", 0, 0.5, 0.5673], ["P", "2c", 0, 0.5, 0.25], ["P", "4e", 0, 0, 0.388]], "relaxed_in": "r²SCAN", "starting_structure": "a calculated one, made by putting other elements into a structure from the Materials Project or the Crystallography Open Database and relaxing it with the learned potential PET-OMat"}, "ground_state": {"method": "r²SCAN", "program": "dft", "energy_above_hull_meV_per_atom": 60, "magnetic_order": "none"}, "notes_on_the_results": {"notes": ["In 10²¹ V/m², Vzz comes out as −0.17 (asymmetry 0.00) at Pd1, +11.2 (asymmetry 0.60) at Pd2, −5.65 (asymmetry 0.50) at Pd3 and −5.78 (asymmetry 0.10) at Pd4. That isn't given as a value, since it's what is left of large parts that cancel, on which our codes have disagreed.", "At Ba, P1 and P2, a coarser mesh of k-points may change the gradient by up to a quarter, or by 0.04 × 10²¹ V/m² where it is small."]}, "run_times": {"this_property": ["r²SCAN single point with electric field gradients (13 atoms, 1,125 k-points): 52 s on 16 vCPUs (Intel Xeon).", "r²SCAN single point with electric field gradients (13 atoms, 400 k-points): 94 s on 4 vCPUs (Intel Xeon).", "Together these used 20 vCPU-minutes."]}}